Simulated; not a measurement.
{"material": "A free film of polar orthorhombic (Pca2₁) ZrO2 with (111) faces, 3 layers of cations thick, at its crystal's own lattice, with 4 × (H2O taken up) on each face of the cell, with 1 × (H⁺ taken off on the polarisation's positive face and H⁺ added on its negative one) in the cell", "series": ["A free film of polar orthorhombic (Pca2₁) ZrO2 with (111) faces, at its crystal's own lattice, with 4 × (H2O taken up) on each face of the cell, with 1 × (H⁺ taken off on the polarisation's positive face and H⁺ added on its negative one) in the cell. What changes is the thickness.", "A free film of a compound in the phase polar orthorhombic (Pca2₁) with (111) faces, 3 layers of cations thick, at its crystal's own lattice, with 4 × (H2O taken up) on each face of the cell, with 1 × (H⁺ taken off on the polarisation's positive face and H⁺ added on its negative one) in the cell. What changes is the compound.", "A free film of polar orthorhombic (Pca2₁) ZrO2 with (111) faces, 3 layers of cations thick, at its crystal's own lattice, with 4 × (H2O taken up) on each face of the cell. What changes is what cancels the polarisation's bound charge."], "method": "Plane-wave PAW DFT in VASP 6.6.1, with static nuclei and a 600 eV cutoff, on a neutral periodic film of Zr12O32H16 with 14 Å of vacuum and a dipole correction. It was cut from the crystal's r²SCAN+rVV10 structure (indexed on a cell of 5.273, 5.062 and 5.085 Å at 90.0°, 90.0° and 90.0°), with a face of 7.175 × 7.310 Å at 60.8°. Energies are on a 1×2 k-mesh that is shifted off Γ. Levels are on a 2×2 one with Γ, which can miss a band's edge, and so are HSE06's energies, as differences from r²SCAN+rVV10's. One-shot HSE06 is HSE06's energy and levels on r²SCAN+rVV10's orbitals, without self-consistency. There is no vibrational energy, substrate or electrode. The learned potential PET-MAD, with an electrostatic term of ours, relaxed 1761 arrangements of a face on 1 cut of the crystal, with the inside held, and then 48 whole films. It also relaxed 11 starts made from the forms that like films take at another thickness or strain, in a smaller cell or in a like compound. This film comes from such a start. With steps from PET-MAD, r²SCAN+rVV10 relaxed 8 structures, and this is the lowest that keeps the phase. The others ended +0.02, +0.09, +0.16, +0.17, +0.17, +0.18 and +0.23 eV from it. No larger cell was searched, and no other phase unless this film or a like one fell into it. Every atom was free, with no symmetry. The other functionals' values are single points on that structure and on its crystal's. By our own marks, a film keeps its phase if at most a twentieth of its middle layers' bonds break, as few are new, and as vectors they lie within 0.35 Å of the crystal's on average. A bond that moves by over 1.2 Å counts as broken.", "known_errors": ["We have no measured energy for this sort of ending.", "The crystals' ionisation energies in HSE06, one-shot or self-consistent, against 9 from photoemission on oxides and GaN: 7% off on average (our mark is 10%), and 3 are too large in size; the changes between them are 71% off (mark 50%), and 24 of 27 go the right way. This missed our marks.", "A search with twice the effort, from another seed, found a lower form, by over 0.02 J/m², in 3 of 34 films with an ending or moved ions that keep their phase. The largest gain was 0.09 J/m², or 8% of their mean surface energy.", "The records give the forms so found, but a film with no such start may have missed as much.", "With hydrogen on the faces, the levels depend on which of several nearly tied arrangements is lowest. In 33 of our first 94 watered films with several forms, those within 0.1 eV of each other differed by over 0.5 eV in the vacuum's step, and by up to 1.9 eV, or 30% of an ionisation energy.", "In PBEsol, Quantum ESPRESSO's energies for each area differ from VASP's by 1.1% on average, in 82 of our bare films.", "On average over the 319 of our bare ZrO2 films that had both, one-shot HSE06 differs from self-consistent HSE06 by 0.2% in the energy for each area, +0.05 eV (+0.6%) in the ionisation energy and +0.12 eV (+2.4%) in the gap."], "doubts": ["Some of these results are doubtful; see the notes after them."], "thickness_at_the_crystal's_density_nm": 0.89, "r²SCAN+rVV10_phase": "Of the 53 bonds that its middle has as cut, it has broken 0, and it has made 0 new. As vectors they lie 0.12 Å from the crystal's. The coordination there is 6.7. So it keeps its phase.", "energies": {"about": "The film's energy over that of its crystal and the gases, for the area of its two faces, so it's their mean. The cell takes up 8 H2O, as free molecules at 0 K.", "surface_energy_J_per_m2": {"r²SCAN+rVV10": -0.324, "r²SCAN": -0.341, "PBEsol": -0.401, "LDA": -0.735, "one-shot HSE06": -0.184, "HSE06": -0.191}, "the_compound's_usual_phase": "monoclinic (P2₁/c)", "the_film's_energy_over_that_phase's_crystal_and_the_gases_meV_per_cation": {"r²SCAN+rVV10": -119.3, "r²SCAN": -112.1, "PBEsol": -138.4, "LDA": -309.6, "one-shot HSE06": -25.2, "HSE06": -28.2}, "its_own_crystal's_part_of_that_meV_per_cation": {"r²SCAN+rVV10": 34.8, "r²SCAN": 50.0, "PBEsol": 52.3, "LDA": 40.1, "one-shot HSE06": 62.4, "HSE06": 62.7}, "coverage": "8.74 × (H2O taken up) per nm²", "energy_of_the_change_from_the_bare_film_eV": {"for": "the whole cell", "r²SCAN+rVV10": -10.538, "r²SCAN": -9.327, "PBEsol": -9.327, "LDA": -12.542, "one-shot HSE06": -7.863, "HSE06": -7.895, "methods_agree_on_the_sign": "yes"}}, "r²SCAN+rVV10_stress": {"about": "The film's stress beyond its crystal's, as the mean of its two faces. It's positive where a face would shrink, and x is along the cell's first axis.", "surface_stress_N_per_m": {"xx": 1.04, "yy": 0.7, "xy": -0.03}}, "r²SCAN+rVV10_polarisation": {"the_crystal's_bound_charge_by_formal_charges": "0.91 e on each face of the cell (32 μC/cm²), positive on the bottom", "opposite_charge_of_the_moved_ions_e": 1, "cations'_mean_shift_against_the_anions_along_x_y_and_the_normal_A": {"in_the_crystal": [0.205, -0.115, -0.169], "in_the_film's_middle": [0.229, -0.134, -0.187]}, "about_that_shift": "The film's is the crystal's, plus the mean change in each middle cation's offset from the centre of the 8 anions that are its nearest in the unstrained crystal. ", "that_shift_in_the_middle_along_the_crystal's_as_percent_of_it": 112}, "levels_eV": {"the_top's_vacuum_over_the_bottom's": {"r²SCAN+rVV10": -0.72, "r²SCAN": -0.72, "PBEsol": -0.72, "LDA": -0.73, "HSE06": -0.73}, "about_the_edges": "Against the vacuum beside each face. The film's own edges are its last filled and first empty levels, wherever in the film they lie. The crystal's edges are those of the bulk, placed by the mean potential at the middle layers' cations, so they leave out surface states and confinement.", "the_film's_own_edges": {"r²SCAN+rVV10": {"top": {"ionisation_energy": 5.6, "electron_affinity": 1.08}, "bottom": {"ionisation_energy": 6.33, "electron_affinity": 1.8}, "gap": 4.53}, "one-shot HSE06": {"top": {"ionisation_energy": 6.38, "electron_affinity": 0.6}, "bottom": {"ionisation_energy": 7.1, "electron_affinity": 1.32}, "gap": 5.78}, "HSE06": {"top": {"ionisation_energy": 6.34, "electron_affinity": 0.66}, "bottom": {"ionisation_energy": 7.08, "electron_affinity": 1.39}, "gap": 5.68}}, "the_crystal's_edges": {"r²SCAN+rVV10": {"top": {"ionisation_energy": 5.55, "electron_affinity": 1.16}, "bottom": {"ionisation_energy": 6.27, "electron_affinity": 1.89}, "gap": 4.39}, "one-shot HSE06": {"top": {"ionisation_energy": 6.29, "electron_affinity": 0.69}, "bottom": {"ionisation_energy": 7.02, "electron_affinity": 1.41}, "gap": 5.6}, "HSE06": {"top": {"ionisation_energy": 6.26, "electron_affinity": 0.76}, "bottom": {"ionisation_energy": 6.99, "electron_affinity": 1.49}, "gap": 5.5}}, "change_in_the_crystal's_ionisation_energy_from_the_bare_film_as_the_faces'_mean": {"r²SCAN+rVV10": -1.4, "one-shot HSE06": -1.39, "HSE06": -1.39, "methods_agree_on_the_sign": "yes"}}, "r²SCAN+rVV10_structure": {"about": "Coordinations are Hoppe's effective ones, with their weighted bond lengths. An anion's charge is Bader's, with its hydrogens'. A face's anions are those down to 1.2 Å under its outer layer of cations.", "space_group_within_0.05_A": "P1", "its_cut_leaves_two_like_faces": false, "the_crystal": {"coordination": 6.8, "bond_A": 2.148, "bader_charge_e": 2.68, "anions": ["4 O on 3 cations at 2.12 Å, -1.33 e", "4 O on 4 cations at 2.19 Å, -1.35 e"]}, "layers_of_cations_from_the_top": {"coordination": [6.7, 6.7, 6.9], "bond_A": [2.149, 2.149, 2.171], "bader_charge_e": [2.68, 2.68, 2.68]}, "spacings_between_them_A": [2.952, 2.949], "their_changes_from_the_crystal's_percent": [-0.5, -0.6], "each_face's_anions_and_any_foreign_ones_inside": {"top": ["4 O on 3 cations at 2.13 Å, -1.32 e", "2 O on 4 cations at 2.19 Å, -1.34 e", "1 OH on 1 cation at 2.18 Å, -0.69 e", "2 OH on 2 cations at 2.22 Å, -0.71 e", "1 OH2 on 0 cations, -0.01 e", "2 OH2 on 1 cation at 2.35 Å, -0.00 e"], "bottom": ["4 O on 3 cations at 2.14 Å, -1.31 e", "2 O on 4 cations at 2.21 Å, -1.34 e", "1 OH on 1 cation at 2.12 Å, -0.71 e", "3 OH on 2 cations at 2.28 Å, -0.71 e", "1 OH on 3 cations at 2.29 Å, -0.69 e", "1 OH2 on 1 cation at 2.35 Å, +0.01 e"]}, "cell_A": [[7.175, 0.0, 0.0], [3.572, 6.378, 0.0], [0.0, 0.0, 27.2]], "fractional_positions": {"H": "0.0206 0.7804 0.7432; 0.9276 0.7952 0.6884; 0.2525 0.5155 0.6869; 0.1415 0.9115 0.6773; 0.4824 0.4162 0.6665; 0.6201 0.9507 0.6645; 0.1270 0.1213 0.6523; 0.6310 0.6859 0.6423; 0.9740 0.4797 0.6395; 0.9565 0.1278 0.2992; 0.7599 0.9270 0.2890; 0.3742 0.8330 0.2869; 0.8369 0.4321 0.2862; 0.5884 0.4109 0.2808; 0.0209 0.6020 0.2737; 0.2357 0.5926 0.2568", "O": "0.0631 0.7580 0.7093; 0.3647 0.3875 0.6711; 0.2093 0.9676 0.6549; 0.7565 0.8383 0.6536; 0.5733 0.6085 0.6242; 0.0346 0.3543 0.6194; 0.6382 0.2233 0.6007; 0.1177 0.6865 0.5971; 0.4460 0.0193 0.5836; 0.9936 0.0551 0.5578; 0.4541 0.5383 0.5429; 0.8134 0.6393 0.5429; 0.2331 0.3171 0.5161; 0.7142 0.0195 0.5028; 0.3077 0.9053 0.4978; 0.7901 0.3578 0.4913; 0.1183 0.7040 0.4777; 0.6482 0.7336 0.4462; 0.1131 0.2287 0.4361; 0.4699 0.3246 0.4345; 0.8961 0.9959 0.4033; 0.3419 0.7375 0.3986; 0.9753 0.6005 0.3914; 0.4493 0.0435 0.3819; 0.7471 0.4078 0.3799; 0.3055 0.4157 0.3396; 0.7731 0.9041 0.3241; 0.0849 0.0589 0.3203; 0.4431 0.7074 0.3067; 0.9065 0.4982 0.3035; 0.6831 0.2639 0.2878; 0.0924 0.6902 0.2672", "Zr": "0.3190 0.3586 0.5840; 0.7991 0.9026 0.5776; 0.3079 0.8353 0.5771; 0.7813 0.3809 0.5691; 0.9676 0.5343 0.4722; 0.9829 0.0334 0.4718; 0.4633 0.5799 0.4657; 0.4497 0.0687 0.4640; 0.6451 0.7144 0.3651; 0.1171 0.2902 0.3624; 0.6246 0.2155 0.3617; 0.1281 0.7509 0.3508"}}, "notes_on_the_results": {"doubts": ["Some of its molecules are on no cation, and can turn at little cost, so its levels and the vacuum's step are those of just one of many nearly tied arrangements."]}, "run_times": ["a crystal's r²SCAN+rVV10 relaxation in VASP, with steps from PET-MAD, 2 runs (12 atoms): 274 to 1,361 s each on 16 vCPUs (AMD EPYC).", "a search of the faces with the learned potential PET-MAD, 5 runs (36 to 60 atoms): 276 to 1,753 s each on 16 vCPUs (AMD EPYC, Intel Xeon).", "a film's r²SCAN+rVV10 relaxation in VASP, with steps from PET-MAD, 11 runs (36 to 60 atoms): 426 to 898 s each on 16 vCPUs (AMD EPYC, Intel Xeon).", "relaxations with the learned potential PET-MAD, 4 runs (36 to 60 atoms): 41 to 96 s each on 8 vCPUs (AMD EPYC, Intel Xeon).", "a film's single points in VASP, in r²SCAN+rVV10, r²SCAN, PBEsol and the LDA, with Bader's charges by critic2, 2 runs (36 to 60 atoms): 703 to 937 s each on 16 vCPUs (AMD EPYC, Intel Xeon).", "a film's one-shot HSE06 single point in VASP, after one in r²SCAN+rVV10, 2 runs (36 to 60 atoms): 523 to 833 s each on 16 vCPUs (Intel Xeon).", "a film's HSE06 single point in VASP, after one in r²SCAN+rVV10, 2 runs (36 to 60 atoms): 2,618 to 3,924 s each on 32 vCPUs (AMD EPYC, Intel Xeon).", "a crystal's single points in VASP, in r²SCAN+rVV10, r²SCAN, PBEsol and the LDA, with Bader's charges by critic2 (12 atoms): 209 s on 8 vCPUs (Intel Xeon).", "a crystal's one-shot HSE06 single point in VASP, after one in r²SCAN+rVV10, 3 runs (12 atoms): 171 to 297 s each on 8 vCPUs (AMD EPYC).", "a crystal's HSE06 single point in VASP, after one in r²SCAN+rVV10, 3 runs (12 atoms): 880 to 1,197 s each on 32 vCPUs (AMD EPYC, Intel Xeon).", "a crystal's single points in VASP, in r²SCAN+rVV10, r²SCAN, PBEsol and the LDA, with Bader's charges by critic2, 2 runs (12 atoms): 179 to 240 s each on 16 vCPUs (AMD EPYC).", "a molecule's r²SCAN+rVV10 relaxation in VASP, and its single points in the other functionals (3 atoms): 457 s on 16 vCPUs (AMD EPYC)."]}